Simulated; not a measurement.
{"formula": "Nb7Co6", "space_group": "R-3m", "property": "surface energy and work function", "of": {"face": "(0 1 -1 2)", "termination": "NbCo2, with Nb at 0.09 Å beneath it as cut"}, "method": {"name": "r²SCAN on a slab", "program": "dft", "known_error": "In our r²SCAN tests on four faces of Fe and Ni, work functions were 0.25 to 1.0 eV too low, and Fe's mean surface energy matched measurement; other magnets' are untested."}, "notes": ["The slab was started in the crystal's magnetic order, and no other was tried at the face.", "The surface stress is rough: in our test on one face of a metal, it went from 0.8 to 1.9 N/m with the mesh and the thickness.", "The moments are sizes, for each element's outermost atoms, however deep those lie. Each is within a sphere whose radius is about 0.4 of its atom's shortest bond, so a change in that bond at the face changes the value by that alone.", "The cut breaks 31.1 Nb–Co (2.69 to 3.03 Å), 22.2 Nb–Nb (2.85 to 3.22 Å) and 8.9 Co–Co (2.45 Å) bonds per nm², for the two new faces together.", "The slab is bare and stoichiometric. A learned potential (PET-OMat) chose its cut and starting positions, from which r²SCAN relaxed it. A reconstruction may have been missed, and no other thickness was tried.", "The remaining notes are on the crystal's structure and ground state.", "r²SCAN puts the magnetic metals Cr, Fe and Co too low in energy beside many of their compounds, so one that has been made can seem unstable, most of all where that element is among its competing phases.", "r²SCAN can give a metal moments that are too large, or that the real one lacks, and can choose the wrong order."], "caution": "The crystal's structure or ground state is in some doubt; see the notes after the results.", "values": {"surface_energy_J_per_m2": 2.73, "work_function_eV": 4.37, "tensile_surface_stress_averaged_over_directions_N_per_m": 1.7, "outer_atoms_move_out_from_slab_middle_A": {"Co": -0.05, "Nb": -0.22}, "moment_within_spheres_of_topmost_atoms_μB": {"Co": 1.7}, "their_moment_within_spheres_in_the_crystal_μB": {"Co": 1.16}}, "structure": {"cell": {"a": 4.969, "c": 26.214}, "sites": [["Nb", "3a", 0, 0, 0], ["Nb", "6c", 0, 0, 0.1654], ["Nb", "6c", 0, 0, 0.3464], ["Nb", "6c", 0, 0, 0.4505], ["Co", "18h", 0.1626, 0.8374, 0.7452]], "relaxed_in": "r²SCAN", "starting_structure": "a calculated one from the Materials Project", "slab": {"atoms": 39, "thickness_A": 12.5, "surface_cell": {"a": 4.88, "b": 9.2, "gamma": 90.0}}}, "ground_state": {"method": "r²SCAN", "program": "dft", "energy_above_hull_meV_per_atom": 41, "magnetic_order": "antiferromagnetic"}, "notes_on_the_results": {"notes": ["The remaining notes are on the crystal's structure and ground state.", "In its magnetic order, a distortion strains the crystal by up to 1.7% and shifts atoms by up to 0.01 Å, which is averaged out in the structure that is given."]}, "run_times": {"this_property": ["The learned potential PET-OMat, first guess at the structure, which DFT may not use (13 atoms): 8 s on 4 vCPUs (AMD EPYC).", "The learned potential PET-OMat, screening and relaxations of candidate slabs, 3 runs (at most 96 atoms): from 65 s (1 face) to 2.8 min (13 faces) on 16 vCPUs (Intel Xeon), summing to 5.4 min.", "r²SCAN relaxation in a fixed cell, 2 runs (spin-polarised, cell with vacuum): 5.2 min (26 atoms, 64 k-points, 5 steps) and 36 min (39 atoms, 32 k-points, 10 steps) on 16 vCPUs (AMD EPYC).", "r²SCAN relaxation in a fixed cell (39 atoms, 32 k-points, spin-polarised, cell with vacuum, 7 steps): 3.8 h on 32 vCPUs (Intel Xeon).", "r²SCAN single point, 6 runs (spin-polarised): from 7.7 min (13 atoms, 1,152 k-points) to 67 min (39 atoms, 72 k-points, cell with vacuum) on 16 vCPUs (AMD EPYC), summing to 2.1 h.", "r²SCAN relaxation in a fixed cell, with its SCF unconverged (39 atoms, 32 k-points, spin-polarised, cell with vacuum): 24 min on 16 vCPUs (AMD EPYC).", "r²SCAN relaxation in a fixed cell, unfinished, 2 runs (78 atoms, 16 k-points, spin-polarised, cell with vacuum): 5.0 to 6.6 h each on 16 vCPUs (AMD EPYC).", "Together these used 357 vCPU-hours.", "These runs were for 5 cuts of its faces together."]}}